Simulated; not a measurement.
{"formula": "Ga2CrMoO6", "space_group": "C2/c", "property": "Bader charges", "method": {"name": "r²SCAN+U (U = 1 eV on Cr and 2.7 eV on Mo), with Bader's analysis of the density", "program": "our DFT code", "known_error": "In our tests on over 100 crystals, our DFT code's and VASP's mean charges of an element differed by 0.01 e in the median, and by about 0.3 e at most, in perchlorates, where our DFT code's match a calculation with all the electrons."}, "notes": ["A Bader charge is not an oxidation state: in a salt it's usually smaller, and in an alloy it also counts how the atoms share the space.", "Our own script averages the atoms' charges, and gives any maximum of the density on a bond between two like atoms of a non-metal or metalloid to those atoms.", "The remaining notes are on the crystal's structure and ground state.", "The gap in r²SCAN+U may be too narrow, but a U on Mo or W can also open a gap in a crystal that is really a metal.", "r²SCAN+U can choose the wrong magnetic order, or give one to a crystal that really has none."], "values": {"mean_charges_e": {"Ga": 1.94, "Cr": 1.88, "Mo": 2.0, "O": -1.3}, "mean_basin_volumes_Å3": {"Ga": 8.6, "Cr": 7.8, "Mo": 12.4, "O": 12.5}}, "structure": {"cell": {"a": 9.673, "b": 8.916, "c": 5.314, "beta": 100.68}, "sites": [["Ga", "8f", 0.1916, 0.0929, 0.3077], ["Cr", "4e", 0, 0.4093, 0.25], ["Mo", "4e", 0, 0.7653, 0.25], ["O", "8f", 0.1107, 0.4183, 0.6134], ["O", "8f", 0.1153, 0.2564, 0.1286], ["O", "8f", 0.1338, 0.0755, 0.6168]], "relaxed_in": "r²SCAN+U (U = 1 eV on Cr and 2.7 eV on Mo)", "starting_structure": "a calculated one from the Alexandria database"}, "ground_state": {"method": "r²SCAN+U", "program": "our DFT code", "energy_above_hull_meV_per_atom": 7, "magnetic_order": "antiferromagnetic"}, "run_times": {"this_property": ["Our DFT code, r²SCAN+U single point with Bader charges (40 atoms, 112 k-points, spin-polarised): 2.5 min on 16 vCPUs (AMD EPYC)."]}}